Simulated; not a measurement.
{"formula": "Li3MnPtO6", "space_group": "C2", "property": "relaxed structure and formation energy", "method": {"name": "r²SCAN", "program": "our DFT code", "known_error": "On oxides and halides in our tests, it missed measured formation enthalpies by 0.07 eV per atom and volumes by 1% on average. Its competing phases and elements may have used any of our builds. Put on one zero, their energies agreed within 0.13 meV per atom in nine of ten, but about one magnetic run in fifty ended in another state."}, "notes": ["A learned potential took the relaxation's first steps, and DFT finished it. No distortion of lower symmetry was looked for, except any that an order of spins or orbitals brings, so the crystal may be unstable against one.", "The values with spin–orbit coupling rest on a further run, with no atom moved and the spins started along c. All the others leave it out. In our tests on six compounds, our DFT code and VASP differed by 0.01 eV per atom on average in the coupling's effect on the formation energy.", "The hull is built from a list of measured and predicted phases of these elements, in the same method. Most of those were relaxed by a learned potential and then loosely by DFT, which in a few left the potential's cell as it was.", "In our tests the cohesive energies of 22 transition metals missed by 0.4 eV per atom on average, and a compound carries its elements' errors in proportion.", "A label such as Li1 counts that element's sites, in the structure's order.", "Its gap is called direct or indirect in the zone of the magnetic cell, which is twice as large as the crystal's primitive cell and folds its bands.", "With spin–orbit coupling a gap in r²SCAN is usually too narrow, so it needn't be nearer the real one than the gap without.", "r²SCAN can choose the wrong magnetic order, or give one to a crystal that really has none."], "caution": "Some of these results are doubtful; see the notes after them.", "values": {"formation_energy_eV_per_atom": -1.647, "energy_above_hull_meV_per_atom": 82, "cohesive_energy_eV_per_atom": 4.44, "band_gap_eV": 0.14, "gap_is_direct": false, "least_direct_gap_eV": 0.27, "density_g_per_cm3": 5.74, "volume_Å3_per_atom": 9.64, "magnetic_order": "antiferromagnetic", "kind_of_order_is_decided_in_this_method": true, "net_moment_μB_per_formula_unit": 0.0, "formation_energy_with_spin_orbit_eV_per_atom": -1.659, "band_gap_with_spin_orbit_eV": 0.0, "dimensions_of_bonding": 3, "is_polar": true, "nearest_neighbours_Å": {"Mn–O": 1.88, "Pt–O": 1.97, "Li–O": 2.0}, "neighbours": {"Li1": "6 O (2 at 2.13, 2 at 2.15 and 2 at 2.20 Å) [LiO₆ octahedron, angles 77 to 100°]", "Li2": "6 O (2 at 2.00, 2 at 2.04 and 2 at 2.39 Å) [LiO₆ octahedron, uneven bonds, angles 80 to 103°]", "Li3": "6 O (2 at 2.02, 2 at 2.09 and 2 at 2.12 Å) [LiO₆ octahedron, angles 77 to 99°]", "Mn": "6 O (2 at 1.88, 2 at 1.90 and 2 at 1.92 Å) [MnO₆ octahedron, angles 85 to 95°]", "Pt": "6 O (2 at 1.97, 2 at 1.98 and 2 at 2.01 Å) [PtO₆ octahedron, angles 80 to 97°]", "O1 and O2": "1 Mn at 1.88 to 1.92 Å, 1 Pt at 1.98 to 2.01 Å and 3 Li at 2.00 to 2.15 Å", "O3": "1 Mn at 1.90 Å, 1 Pt at 1.97 Å and 3 Li (1 at 2.09, 1 at 2.20 and 1 at 2.39 Å)"}, "shortest_distances_of_other_pairs_Å": {"Li–Pt": 2.81, "Li–Li": 2.84, "Li–Mn": 2.84, "Mn–Pt": 2.91}, "lowest_mixture_of_other_formulas": [{"formula": "Li2MnO3", "space_group": "C2/m", "share_of_atoms": 0.545, "formation_energy_eV_per_atom": -2.255, "structure_is_from": "the Materials Project"}, {"formula": "Li3Pt3O8", "space_group": "R-3m", "share_of_atoms": 0.424, "formation_energy_eV_per_atom": -1.174, "structure_is_from": "Alexandria"}, {"formula": "O2", "space_group": "C2/m", "share_of_atoms": 0.03, "formation_energy_eV_per_atom": -0.028, "structure_is_from": "the Materials Project"}], "energy_above_that_mixture_meV_per_atom": 82}, "structure": {"cell": {"a": 5.032, "b": 8.742, "c": 5.112, "beta": 109.42}, "sites": [["Li", "2a", 0, 0, 0], ["Li", "2a", 0, 0.3247, 0], ["Li", "2b", 0, 0.8357, 0.5], ["Mn", "2b", 0, 0.1824, 0.5], ["Pt", "2b", 0, 0.5149, 0.5], ["O", "4c", 0.2162, 0.3441, 0.7267], ["O", "4c", 0.2317, 0.1746, 0.2784], ["O", "4c", 0.2344, 0.0233, 0.7086]], "relaxed_in": "r²SCAN", "before_relaxation": {"source": "a calculated one from the Open Quantum Materials Database", "space_group": "C2", "cell": {"a": 5.074, "b": 8.7, "c": 5.049, "beta": 109.96}, "sites": [["Li", "2a", 0, 0, 0], ["Li", "2a", 0, 0.34, 0], ["Li", "2b", 0, 0.8375, 0.5], ["Mn", "2b", 0, 0.1798, 0.5], ["Pt", "2b", 0, 0.5149, 0.5], ["O", "4c", 0.2238, 0.3425, 0.7323], ["O", "4c", 0.23, 0.1738, 0.2707], ["O", "4c", 0.239, 0.0192, 0.7201]]}}, "notes_on_the_results": {"notes": ["Through their 6 O, Li1 and Li2 each share edges with 5 Li, 2 Mn and 2 Pt, and corners with 2 Li (Li–O–Li 169°), 2 Mn and 2 Pt. Through its 6 O, Li3 shares edges with 4 Li, 3 Mn and 3 Pt, and corners with 4 Li (Li–O–Li 169°). Through its 6 O, Mn shares edges with 7 Li and 3 Pt, and corners with 4 Li. Through its 6 O, Pt shares edges with 7 Li and 3 Mn, and corners with 4 Li.", "The formation energy is relative to bcc Li, antiferromagnetic δ-Mn (lower in r²SCAN than its usual form), fcc Pt and O₂ molecules.", "With spin–orbit coupling any gap is at most 0.04 eV.", "Without a U, the gap in r²SCAN of a compound with moments on an open d shell can be several times too narrow."]}, "run_times": {"relaxation_and_ground_state": ["The learned potential PET-OMat, first guess at the structure, which DFT may not use (11 atoms): 11 s on 4 vCPUs (AMD EPYC).", "Our DFT code, r²SCAN single point, 2 runs (11 atoms): 19 s (84 k-points, spin-polarised) and 20 s (256 k-points, light settings) on 4 vCPUs (Intel Xeon).", "Our DFT code, r²SCAN single point, 26 runs (spin-polarised): from 6 s (11 atoms, 256 k-points, light settings) to 94 s (22 atoms, 500 k-points) on 16 vCPUs, summing to 9.5 min.", "Our DFT code, r²SCAN relaxation, 4 runs (spin-polarised): from 13 s (11 atoms, 360 k-points, 6 steps) to 1.8 min (22 atoms, 192 k-points, 10 steps) on 16 vCPUs, summing to 2.7 min.", "Our DFT code, r²SCAN single point with band energies, 3 runs (22 atoms, spin-polarised): from 9 s (64 k-points, bands at 12 k-points) to 79 s (500 k-points, bands at 185 k-points) on 16 vCPUs, summing to 1.9 min.", "Our DFT code, r²SCAN+SOC single point with band energies (22 atoms, 64 k-points, bands at 12 k-points): 55 s on 16 vCPUs (Intel Xeon).", "Together these used 4.1 vCPU-hours."]}}